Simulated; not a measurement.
{"property": "binding energies and charge levels of a defect pair", "host": "crystalline InGaZnO₄, with Ga and Zn ordered in rows", "formula": "InGaZnO4", "space_group": "P2/m", "defect": "Al on a site of Zn next to Li on a site of Zn", "symbol": "Al_Zn–Li_Zn", "method": "The defects' values and the gaps are calculated by DFT, and not measured. The main ones are the hybrid HSE06's, with PBE0's and r²SCAN's beside them where those were obtained. The program is the DFT code, a plane-wave PAW code, at 420 eV, with one mean-value k-point in each supercell. In every functional the cell is held at r²SCAN's lattice, and the host's sites and the distances between them are r²SCAN's. At each charge r²SCAN relaxed many starts in the small cell (sites, bonds made or broken, spins and random moves), and the best of those in the main cell. HSE06 then relaxed the best few at the charges that might be stable, with further starts where a carrier might settle on one atom. PBE0, whose gap is wider, relaxed HSE06's lowest states again. Charged cells have Kumagai and Oba's correction (Phys. Rev. B 89, 195205), by our own code, with the static permittivity. Band edges are the perfect crystal's in the same functional, a hybrid's from a coarse mesh plus r²SCAN's change to a fine one, and they aren't shifted to the measured gap. As a check of the size, r²SCAN's lowest structures were relaxed again in the large cell. There is no spin–orbit coupling, dispersion term or vibrational energy. Each run's spin is collinear and fixed. Open shells with no net spin were tried only on dangling bonds in a covalent crystal, or where some moments had turned over by themselves. Holes on separate anions were mostly tried only with parallel spins, so their net spin is undecided.", "known_error": "Against 60 measured levels of pairs, most of them in Si and none a deep one in an oxide, this method's HSE06 missed by 0.09 eV on average and by at most 0.42, so close levels or spins may be in the wrong order, and 14 of the 60 came out metastable or at or beyond a band's edge. Against 18 measured binding energies HSE06 missed by 0.21 eV on average and by at most 0.74, nearly always binding too strongly. Other functionals' values weren't checked against measurements. Levels in wide-gap oxides and nitrides are probably less sure, since they move with the share of exact exchange. The large cell moved about 95% of r²SCAN's levels and bindings by 0.09 eV or less, though it tends to move a layered host's further. Searching 61 defects again, with three times the random moves, found a lower state in HSE06 for 5 of them, by 0.2 to 0.5 eV, and at 7 of 183 stable charges.", "definitions": "The two parts are nearest neighbours of their kinds of site, and an interstitial lies beside its partner or on an atom beside it. A binding energy is the separate parts' energy less the pair's, so it's positive where they attract. At a fixed charge the parts share it in the cheapest way that their counted states allow, which may leave a hole (h⁺) or an electron (e⁻) to the crystal. At a given Fermi level each has its own stable charge, and electrons come and go at that level. A neutral defect is the lowest of its neutral state and its charged ones with their carriers given to the crystal, at the band's edge or self-trapped. Each charge has the lowest sites, shape and spin that were found for it, so a level may join states on unlike sites. Levels are thermodynamic. Stable charges, structures and unlabelled values are HSE06's. A level at or just beyond an edge is of a localised state, and may lie inside the real gap, above all where HSE06's is too narrow. Another functional's values are for the same charges, from its own valence band, and may lie outside its own gap. They're left out where no such state was obtained in it, or its lowest isn't counted. A state isn't counted if a carrier has over 30% of its weight spread on the far half of the atoms, so shallow, hydrogen-like levels are missing, and such a donor or acceptor shows as charged across the gap. Nor is one in which the host breaks down at an extreme charge, by joining its anions with more holes than the parts bring or by further atoms leaving their sites, though most that have a milder charge's shape do count, as do most pairs with v_O at +2. Such states weren't searched in full. A state's energy is its cell's less the perfect cell's, with its electrons exchanged at the valence band's top and no reservoir for its atoms. Its nearest atoms are in Å from its middle. An atom's moment is the spin in its share of the cell, which can be a neighbour's dangling bond's. A small v is a vacancy.", "notes_with_values_in_HSE06_unless_they_name_another_method": [], "band_gap_eV": {"HSE06": 2.98, "PBE0": 3.68, "r2SCAN": 1.78}, "binding_energies": {"at_fixed_charge": [{"reaction": "Al_Zn(+1) + Li_Zn(0) → Al_Zn–Li_Zn(+1)", "binding_eV": {"HSE06": 0.09, "PBE0": 0.09}}, {"reaction": "Al_Zn(+1) + Li_Zn(-1) → Al_Zn–Li_Zn(0)", "binding_eV": {"HSE06": 0.47, "PBE0": 0.47, "r2SCAN": 0.47, "r2SCAN_in_the_large_cell": 0.48}}], "by_fermi_level_in_HSE06": [{"fermi_level": "the valence band's top", "reaction": "Al_Zn(+1) + Li_Zn(+1) + e⁻ → Al_Zn–Li_Zn(+1)", "binding_eV": {"HSE06": -0.1}}, {"fermi_level": "mid-gap", "reaction": "Al_Zn(+1) + Li_Zn(-1) → Al_Zn–Li_Zn(0)", "binding_eV": {"HSE06": 0.47}}, {"fermi_level": "the conduction band's bottom", "reaction": "Al_Zn(+1) + Li_Zn(-1) → Al_Zn–Li_Zn(0)", "binding_eV": {"HSE06": 0.47}}], "between_neutral_defects_in_HSE06": {"binding_eV": {"HSE06": 2.86}, "with_their_carriers_in_the_crystal": ["Al_Zn(+1)"]}, "further_apart_in_r2SCAN": {"charge": 0, "about": "Some pairings beyond nearest neighbours, on the nearest pair's kinds of site, each relaxed once at its spin, with no search. A negative energy means that it's bound more strongly.", "pairings": [{"sites_apart_Å": 4.61, "energy_above_the_nearest_pair_eV": {"r2SCAN": 0.15}}, {"sites_apart_Å": 4.68, "energy_above_the_nearest_pair_eV": {"r2SCAN": 0.12}}]}}, "stable_charges_in_HSE06": [1, 0], "charge_transition_levels": [{"transition": "(+1/0)", "above_valence_band_eV": {"HSE06": 0.21, "PBE0": 0.6}, "below_conduction_band_in_HSE06_eV": 2.77}], "parts_alone": {"Al_Zn": {"stable_charges_in_HSE06": [1], "charge_transition_levels": []}, "Li_Zn": {"stable_charges_in_HSE06": [1, 0, -1], "charge_transition_levels": [{"transition": "(+1/0)", "above_valence_band_eV": {"HSE06": 0.19, "PBE0": 0.57}, "below_conduction_band_in_HSE06_eV": 2.79}, {"transition": "(0/-1)", "above_valence_band_eV": {"HSE06": 0.6, "PBE0": 0.98, "r2SCAN": 0.1}, "below_conduction_band_in_HSE06_eV": 2.39}]}}, "states": [{"method": "HSE06", "charge": 2, "stable_for_fermi_levels_eV": null, "net_spin_μB": 2, "structure": "One Li lies on a 5-fold site of Zn, with 5 O at 1.92 to 2.45 Å. One Al lies on a 5-fold site of Zn, with 5 O at 1.79 to 2.09 Å. Those two atoms are 3.20 Å apart. Its largest moments, in μB, are 0.84 on O and 0.73 on O.", "energy_eV": {"HSE06": 5890.602}, "of_which_Kumagai_Oba_correction_eV": 0.339}, {"method": "HSE06", "charge": 1, "stable_for_fermi_levels_eV": [0.0, 0.21], "net_spin_μB": 1, "structure": "One Li lies on a 5-fold site of Zn, with 5 O at 1.92 to 2.44 Å. One Al lies on a 5-fold site of Zn, with 5 O at 1.80 to 2.09 Å. Those two atoms are 3.21 Å apart. Its largest moments, in μB, are 0.83 on O.", "energy_eV": {"HSE06": 5890.324}, "of_which_Kumagai_Oba_correction_eV": 0.045, "nearest_atoms": ["Li 0.79 0.51 -1.30", "Al -0.79 -0.51 1.30", "O -0.83 -2.30 1.15", "O -2.36 0.35 1.16", "O 0.83 0.37 1.13", "O -0.73 -0.47 3.19", "O 0.93 2.36 -0.80", "O 0.84 0.42 -3.23", "O 2.57 -0.42 -1.12", "O -0.88 -0.55 -0.79"], "next_state_found": {"method": "HSE06", "higher_by_eV": {"HSE06": 0.25}, "net_spin_μB": 1, "structure": "One Li lies on a 5-fold site of Zn, with 5 O at 1.93 to 2.47 Å. One Al lies on a 5-fold site of Zn, with 5 O at 1.80 to 2.09 Å. Those two atoms are 3.23 Å apart. Its largest moments, in μB, are 0.73 on O."}}, {"method": "HSE06", "charge": 0, "stable_for_fermi_levels_eV": [0.21, 2.98], "net_spin_μB": 0, "structure": "One Li lies on a 5-fold site of Zn, with 5 O at 1.94 to 2.48 Å. One Al lies on a 5-fold site of Zn, with 5 O at 1.80 to 2.09 Å. Those two atoms are 3.24 Å apart.", "energy_eV": {"HSE06": 5890.536}, "of_which_Kumagai_Oba_correction_eV": 0, "nearest_atoms": ["Li 0.84 0.48 -1.30", "Al -0.84 -0.48 1.30", "O -2.41 0.38 1.15", "O -0.88 -2.28 1.15", "O 0.74 0.43 1.17", "O -0.81 -0.47 3.19", "O 0.77 0.44 -3.24", "O 0.88 2.38 -0.81", "O 2.51 -0.42 -0.80", "O -0.93 -0.54 -0.79"], "next_state_found": {"method": "HSE06", "higher_by_eV": {"HSE06": 0.1}, "net_spin_μB": 0, "structure": "One Al lies on a 5-fold site of Zn, with 5 O at 1.78 to 2.23 Å. One Li lies on a 5-fold site of Zn, with 5 O at 1.95 to 2.41 Å. Those two atoms are 3.29 Å apart."}}], "search": {"charges_tried": [-2, -1, 0, 1, 2], "r2SCAN_relaxations_in_the_small_cell": 187, "r2SCAN_relaxations_in_the_main_cell": 12, "HSE06_relaxations": 10}, "host_crystal": {"lattice": "relaxed in r²SCAN", "primitive_cell_Å": ["6.6339 0.0247 0.0277", "-1.6478 2.8541 0.0000", "1.6985 0.9806 8.6079"], "atoms_Å": ["Ga 1.6543 2.8578 0.0470", "In 1.6927 2.8800 5.5759", "Ga 0.0327 1.9216 2.4968", "O 1.6350 2.8467 2.2002", "O 0.0520 1.9327 0.3436", "O 6.6606 1.9428 4.4664", "O 5.0066 0.9878 6.7130", "Zn 1.6929 0.9774 8.5639", "In 5.0097 2.8923 5.5897", "Zn 3.3403 1.9285 2.5878", "O 5.0529 2.9173 2.3209", "O 3.2680 1.8868 0.2505", "O 3.3670 1.9440 4.5695", "O 1.6662 0.9620 6.5822"], "static_permittivity_in_r2SCAN_xx_yy_zz": [9.2, 9.1, 17.2], "supercells": {"small": {"atoms": 84, "nearest_image_Å": 9.9}, "main": {"atoms": 168, "nearest_image_Å": 13.2, "matrix": [[-2, -3, 1], [0, 3, -1], [-1, -3, -1]], "k_point": [0.147, 0.187, -0.292]}, "large": {"atoms": 336, "nearest_image_Å": 17.3}}}, "run_times": ["search of many r²SCAN relaxations, four at a time, in the small cell, 8 runs (84 atoms): 688 to 1,885 s each on 16 vCPUs (AMD EPYC).", "r²SCAN relaxation, in the main cell, 15 runs: 79 to 383 s each on 8 vCPUs (AMD EPYC).", "HSE06 band edges, in the primitive cell (14 atoms): 20 s on 32 vCPUs (AMD EPYC).", "r²SCAN band edges, in the primitive cell, 2 runs (14 atoms): 8 to 75 s each on 32 vCPUs (AMD EPYC).", "HSE06 relaxation, in the main cell, 11 runs: 7 to 31 s each on one H100.", "r²SCAN relaxation, in the large cell: 64 s on 32 vCPUs (AMD EPYC).", "r²SCAN relaxation, in the large cell: 7 s on one H100.", "PBE0 relaxation, in the main cell, 3 runs: 6 to 12 s each on one H100.", "PBE0 band edges, in the primitive cell (14 atoms): 19 s on 32 vCPUs (AMD EPYC)."]}